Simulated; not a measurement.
{"series": "exchange with a surface group, as the reaction changes (crystal: GaN; face: (000-1); cover of the other sites: H; at a surface N atom, with one top atom in four uncovered)", "what_changes": "the reaction", "about": "These values are gathered from the members' own records, and the series may have further members that aren't given here. A pair of members is compared in the methods that have both. The methods disagree on it if two put it in opposite orders, each by more than any stated margin, and it's otherwise too close to tell if one is within that margin. Signs are counted likewise. A percentage is null where the mean size is within the margin. Agreement between methods doesn't show that they're right.", "quantities": [{"quantity": "the barrier from the lowest earlier minimum on the surface to the saddle, in eV", "methods_and_checks": ["Plane-wave PAW DFT on slabs in the DFT code, with no zero-point terms. A learned potential proposed the structures, r²SCAN+rVV10 converged them, and any other method is a single point on those. This sort of step hasn't been checked against measurements. Where 17 of our saddles' energies from the gas were set against experiments, mostly for small molecules on silicon and metals, r²SCAN+rVV10 was off by 0.38 eV on average (70% of their mean size), and too low in 16. On the same structures the error was 0.30 eV (55%) in rev-vdW-DF2, 0.28 eV (51%) in RPBE. RPBE has no dispersion term, so can put a state that dispersion binds, as it does a large adsorbed molecule, far too high. The methods' agreement is therefore also counted without it."], "members": [{"member": "Al(CH₃)₃(g) + H* → Al(CH₃)₂* + CH₄(g)", "r²SCAN+rVV10": 1.38, "HSE06-D3(BJ)": 1.47, "rev-vdW-DF2": 1.28, "RPBE": 1.28, "ωB97M-V": 1.58}, {"member": "AlCl₃(g) + H* → AlCl₂* + HCl(g)", "note": "No path was found."}, {"member": "B(C₂H₅)₃(g) + H* → B(C₂H₅)₂* + C₂H₆(g)", "r²SCAN+rVV10": 1.6, "HSE06-D3(BJ)": 1.68, "rev-vdW-DF2": 1.53, "RPBE": 1.45, "ωB97M-V": 1.81}, {"member": "Ga(CH₃)₃(g) + H* → Ga(CH₃)₂* + CH₄(g)", "r²SCAN+rVV10": 1.46, "HSE06-D3(BJ)": 1.54, "rev-vdW-DF2": 1.34, "RPBE": 1.35, "ωB97M-V": 1.67}, {"member": "GaCl₃(g) + H* → GaCl₂* + HCl(g)", "note": "No path was found."}, {"member": "GeH₄(g) + H* → GeH₃* + H₂(g)", "note": "Its own record lists a doubt. Its barrier is out of a deeper well, in which a bond has already changed.", "r²SCAN+rVV10": 3.02, "HSE06-D3(BJ)": 3.25, "rev-vdW-DF2": 2.89, "RPBE": 2.84, "ωB97M-V": 3.37}, {"member": "In(CH₃)₃(g) + H* → In(CH₃)₂* + CH₄(g)", "r²SCAN+rVV10": 1.34, "HSE06-D3(BJ)": 1.45, "rev-vdW-DF2": 1.25, "RPBE": 1.26, "ωB97M-V": 1.59}, {"member": "Mg(C₅H₅)₂(g) + H* → MgC₅H₅* + C₅H₆(g)", "note": "Its own record lists a doubt. Its barrier is out of a deeper well, in which a bond has already changed.", "r²SCAN+rVV10": 1.46, "HSE06-D3(BJ)": 1.58, "rev-vdW-DF2": 1.32, "RPBE": 1.42, "ωB97M-V": 1.64}, {"member": "SiH₂Cl₂(g) + H* → SiH₂Cl* + HCl(g)", "note": "Only a part of the step has a saddle."}, {"member": "SiH₄(g) + H* → SiH₃* + H₂(g)", "r²SCAN+rVV10": 0.74, "HSE06-D3(BJ)": 0.79, "rev-vdW-DF2": 0.72, "RPBE": 0.84, "ωB97M-V": 0.96}, {"member": "Zn(C₂H₅)₂(g) + H* → ZnC₂H₅* + C₂H₆(g)", "r²SCAN+rVV10": 1.08, "HSE06-D3(BJ)": 1.17, "rev-vdW-DF2": 1.03, "RPBE": 1.13, "ωB97M-V": 1.3}], "agreement": {"margin": 0.03, "all methods but RPBE": {"on_each_member's_sign": {"agree": 8, "disagree": 0}, "on_each_pair's_order": {"agree": 26, "disagree": 0, "too_close_to_tell": 2}}, "all methods": {"on_each_member's_sign": {"agree": 8, "disagree": 0}, "on_each_pair's_order": {"agree": 25, "disagree": 0, "too_close_to_tell": 3}}, "HSE06-D3(BJ) against r²SCAN+rVV10": {"on_each_member's_sign": {"agree": 8, "disagree": 0}, "on_each_pair's_order": {"agree": 26, "disagree": 0, "too_close_to_tell": 2}, "mean_difference": 0.106, "mean_absolute_difference_as_percent_of_the_mean_size": 7.0, "mean_absolute_difference_in_changes_between_members_as_percent_of_their_mean_size": 8.2}, "rev-vdW-DF2 against r²SCAN+rVV10": {"on_each_member's_sign": {"agree": 8, "disagree": 0}, "on_each_pair's_order": {"agree": 26, "disagree": 0, "too_close_to_tell": 2}, "mean_difference": -0.09, "mean_absolute_difference_as_percent_of_the_mean_size": 6.0, "mean_absolute_difference_in_changes_between_members_as_percent_of_their_mean_size": 7.4}, "ωB97M-V against r²SCAN+rVV10": {"on_each_member's_sign": {"agree": 8, "disagree": 0}, "on_each_pair's_order": {"agree": 26, "disagree": 0, "too_close_to_tell": 2}, "mean_difference": 0.23, "mean_absolute_difference_as_percent_of_the_mean_size": 15.2, "mean_absolute_difference_in_changes_between_members_as_percent_of_their_mean_size": 7.8}, "RPBE against r²SCAN+rVV10": {"on_each_member's_sign": {"agree": 8, "disagree": 0}, "on_each_pair's_order": {"agree": 25, "disagree": 0, "too_close_to_tell": 3}, "mean_difference": -0.0638, "mean_absolute_difference_as_percent_of_the_mean_size": 6.7, "mean_absolute_difference_in_changes_between_members_as_percent_of_their_mean_size": 16.8}}}, {"quantity": "the largest rise on the whole way from the reactants to the products, any desorption included, in eV", "methods_and_checks": ["Plane-wave PAW DFT on slabs in the DFT code, with no zero-point terms. A learned potential proposed the structures, r²SCAN+rVV10 converged them, and any other method is a single point on those. This sort of step hasn't been checked against measurements. Where 17 of our saddles' energies from the gas were set against experiments, mostly for small molecules on silicon and metals, r²SCAN+rVV10 was off by 0.38 eV on average (70% of their mean size), and too low in 16. On the same structures the error was 0.30 eV (55%) in rev-vdW-DF2, 0.28 eV (51%) in RPBE. RPBE has no dispersion term, so can put a state that dispersion binds, as it does a large adsorbed molecule, far too high. The methods' agreement is therefore also counted without it."], "members": [{"member": "Al(CH₃)₃(g) + H* → Al(CH₃)₂* + CH₄(g)", "r²SCAN+rVV10": 1.38, "HSE06-D3(BJ)": 1.47, "rev-vdW-DF2": 1.28, "RPBE": 1.28, "ωB97M-V": 1.58}, {"member": "AlCl₃(g) + H* → AlCl₂* + HCl(g)", "note": "No path was found."}, {"member": "B(C₂H₅)₃(g) + H* → B(C₂H₅)₂* + C₂H₆(g)", "r²SCAN+rVV10": 1.6, "HSE06-D3(BJ)": 1.68, "rev-vdW-DF2": 1.53, "RPBE": 2.15, "ωB97M-V": 1.81}, {"member": "Ga(CH₃)₃(g) + H* → Ga(CH₃)₂* + CH₄(g)", "r²SCAN+rVV10": 1.46, "HSE06-D3(BJ)": 1.54, "rev-vdW-DF2": 1.34, "RPBE": 1.35, "ωB97M-V": 1.67}, {"member": "GaCl₃(g) + H* → GaCl₂* + HCl(g)", "note": "No path was found."}, {"member": "GeH₄(g) + H* → GeH₃* + H₂(g)", "note": "Its own record lists a doubt. Its barrier is out of a deeper well, in which a bond has already changed.", "r²SCAN+rVV10": 3.02, "HSE06-D3(BJ)": 3.25, "rev-vdW-DF2": 2.89, "RPBE": 2.84, "ωB97M-V": 3.37}, {"member": "In(CH₃)₃(g) + H* → In(CH₃)₂* + CH₄(g)", "r²SCAN+rVV10": 1.34, "HSE06-D3(BJ)": 1.45, "rev-vdW-DF2": 1.25, "RPBE": 1.26, "ωB97M-V": 1.59}, {"member": "Mg(C₅H₅)₂(g) + H* → MgC₅H₅* + C₅H₆(g)", "note": "Its own record lists a doubt. Its barrier is out of a deeper well, in which a bond has already changed.", "r²SCAN+rVV10": 1.46, "HSE06-D3(BJ)": 1.58, "rev-vdW-DF2": 1.32, "RPBE": 1.8, "ωB97M-V": 1.64}, {"member": "SiH₂Cl₂(g) + H* → SiH₂Cl* + HCl(g)", "r²SCAN+rVV10": 1.95, "HSE06-D3(BJ)": 2.09, "rev-vdW-DF2": 1.82, "RPBE": 1.32, "ωB97M-V": 1.94}, {"member": "SiH₄(g) + H* → SiH₃* + H₂(g)", "r²SCAN+rVV10": 0.74, "HSE06-D3(BJ)": 0.79, "rev-vdW-DF2": 0.72, "RPBE": 1.07, "ωB97M-V": 0.96}, {"member": "Zn(C₂H₅)₂(g) + H* → ZnC₂H₅* + C₂H₆(g)", "r²SCAN+rVV10": 1.08, "HSE06-D3(BJ)": 1.17, "rev-vdW-DF2": 1.03, "RPBE": 1.19, "ωB97M-V": 1.3}], "agreement": {"margin": 0.03, "all methods but RPBE": {"on_each_member's_sign": {"agree": 9, "disagree": 0}, "on_each_pair's_order": {"agree": 34, "disagree": 0, "too_close_to_tell": 2}}, "all methods": {"on_each_member's_sign": {"agree": 9, "disagree": 0}, "on_each_pair's_order": {"agree": 31, "disagree": 2, "too_close_to_tell": 3}}, "HSE06-D3(BJ) against r²SCAN+rVV10": {"on_each_member's_sign": {"agree": 9, "disagree": 0}, "on_each_pair's_order": {"agree": 34, "disagree": 0, "too_close_to_tell": 2}, "mean_difference": 0.11, "mean_absolute_difference_as_percent_of_the_mean_size": 7.1, "mean_absolute_difference_in_changes_between_members_as_percent_of_their_mean_size": 8.1}, "rev-vdW-DF2 against r²SCAN+rVV10": {"on_each_member's_sign": {"agree": 9, "disagree": 0}, "on_each_pair's_order": {"agree": 34, "disagree": 0, "too_close_to_tell": 2}, "mean_difference": -0.0944, "mean_absolute_difference_as_percent_of_the_mean_size": 6.1, "mean_absolute_difference_in_changes_between_members_as_percent_of_their_mean_size": 7.1}, "ωB97M-V against r²SCAN+rVV10": {"on_each_member's_sign": {"agree": 9, "disagree": 0}, "on_each_pair's_order": {"agree": 34, "disagree": 0, "too_close_to_tell": 2}, "mean_difference": 0.203, "mean_absolute_difference_as_percent_of_the_mean_size": 13.2, "mean_absolute_difference_in_changes_between_members_as_percent_of_their_mean_size": 13.8}, "RPBE against r²SCAN+rVV10": {"on_each_member's_sign": {"agree": 9, "disagree": 0}, "on_each_pair's_order": {"agree": 31, "disagree": 2, "too_close_to_tell": 3}, "mean_difference": 0.0256, "mean_absolute_difference_as_percent_of_the_mean_size": 17.3, "mean_absolute_difference_in_changes_between_members_as_percent_of_their_mean_size": 59.8}}}, {"quantity": "the saddle's energy from the gas, in eV", "methods_and_checks": ["Plane-wave PAW DFT on slabs in the DFT code, with no zero-point terms. A learned potential proposed the structures, r²SCAN+rVV10 converged them, and any other method is a single point on those. This sort of step hasn't been checked against measurements. Where 17 of our saddles' energies from the gas were set against experiments, mostly for small molecules on silicon and metals, r²SCAN+rVV10 was off by 0.38 eV on average (70% of their mean size), and too low in 16. On the same structures the error was 0.30 eV (55%) in rev-vdW-DF2, 0.28 eV (51%) in RPBE. RPBE has no dispersion term, so can put a state that dispersion binds, as it does a large adsorbed molecule, far too high. The methods' agreement is therefore also counted without it."], "members": [{"member": "Al(CH₃)₃(g) + H* → Al(CH₃)₂* + CH₄(g)", "r²SCAN+rVV10": -0.93, "HSE06-D3(BJ)": -1.03, "rev-vdW-DF2": -0.76, "RPBE": 0.31, "ωB97M-V": -0.8}, {"member": "AlCl₃(g) + H* → AlCl₂* + HCl(g)", "note": "No path was found."}, {"member": "B(C₂H₅)₃(g) + H* → B(C₂H₅)₂* + C₂H₆(g)", "r²SCAN+rVV10": 0.53, "HSE06-D3(BJ)": 0.42, "rev-vdW-DF2": 0.59, "RPBE": 2.15, "ωB97M-V": 0.6}, {"member": "Ga(CH₃)₃(g) + H* → Ga(CH₃)₂* + CH₄(g)", "r²SCAN+rVV10": -0.32, "HSE06-D3(BJ)": -0.4, "rev-vdW-DF2": -0.18, "RPBE": 0.92, "ωB97M-V": -0.16}, {"member": "GaCl₃(g) + H* → GaCl₂* + HCl(g)", "note": "No path was found."}, {"member": "GeH₄(g) + H* → GeH₃* + H₂(g)", "note": "Its own record lists a doubt. Its barrier is out of a deeper well, in which a bond has already changed.", "r²SCAN+rVV10": 2.53, "HSE06-D3(BJ)": 2.59, "rev-vdW-DF2": 2.33, "RPBE": 2.86, "ωB97M-V": 2.78}, {"member": "In(CH₃)₃(g) + H* → In(CH₃)₂* + CH₄(g)", "r²SCAN+rVV10": -0.46, "HSE06-D3(BJ)": -0.53, "rev-vdW-DF2": -0.28, "RPBE": 0.8, "ωB97M-V": -0.28}, {"member": "Mg(C₅H₅)₂(g) + H* → MgC₅H₅* + C₅H₆(g)", "note": "Its own record lists a doubt. Its barrier is out of a deeper well, in which a bond has already changed.", "r²SCAN+rVV10": 0.43, "HSE06-D3(BJ)": 0.23, "rev-vdW-DF2": 0.41, "RPBE": 1.8, "ωB97M-V": 0.49}, {"member": "SiH₂Cl₂(g) + H* → SiH₂Cl* + HCl(g)", "note": "Only a part of the step has a saddle."}, {"member": "SiH₄(g) + H* → SiH₃* + H₂(g)", "r²SCAN+rVV10": 0.3, "HSE06-D3(BJ)": 0.18, "rev-vdW-DF2": 0.39, "RPBE": 1.07, "ωB97M-V": 0.49}, {"member": "Zn(C₂H₅)₂(g) + H* → ZnC₂H₅* + C₂H₆(g)", "r²SCAN+rVV10": -0.16, "HSE06-D3(BJ)": -0.24, "rev-vdW-DF2": 0.07, "RPBE": 1.19, "ωB97M-V": 0.0}], "agreement": {"margin": 0.03, "all methods but RPBE": {"on_each_member's_sign": {"agree": 7, "disagree": 1}, "on_each_pair's_order": {"agree": 27, "disagree": 0, "too_close_to_tell": 1}}, "all methods": {"on_each_member's_sign": {"agree": 4, "disagree": 4}, "on_each_pair's_order": {"agree": 26, "disagree": 1, "too_close_to_tell": 1}}, "HSE06-D3(BJ) against r²SCAN+rVV10": {"on_each_member's_sign": {"agree": 8, "disagree": 0}, "on_each_pair's_order": {"agree": 28, "disagree": 0}, "mean_difference": -0.0875, "mean_absolute_difference_as_percent_of_the_mean_size": 14.5, "mean_absolute_difference_in_changes_between_members_as_percent_of_their_mean_size": 6.8}, "rev-vdW-DF2 against r²SCAN+rVV10": {"on_each_member's_sign": {"agree": 7, "disagree": 1}, "on_each_pair's_order": {"agree": 27, "disagree": 0, "too_close_to_tell": 1}, "mean_difference": 0.0813, "mean_absolute_difference_as_percent_of_the_mean_size": 19.3, "mean_absolute_difference_in_changes_between_members_as_percent_of_their_mean_size": 13.8}, "ωB97M-V against r²SCAN+rVV10": {"on_each_member's_sign": {"agree": 7, "disagree": 0, "too_close_to_tell": 1}, "on_each_pair's_order": {"agree": 27, "disagree": 0, "too_close_to_tell": 1}, "mean_difference": 0.15, "mean_absolute_difference_as_percent_of_the_mean_size": 21.2, "mean_absolute_difference_in_changes_between_members_as_percent_of_their_mean_size": 6.5}, "RPBE against r²SCAN+rVV10": {"on_each_member's_sign": {"agree": 4, "disagree": 4}, "on_each_pair's_order": {"agree": 27, "disagree": 1}, "mean_difference": 1.15, "mean_absolute_difference_as_percent_of_the_mean_size": 162.2, "mean_absolute_difference_in_changes_between_members_as_percent_of_their_mean_size": 38.8}}}, {"quantity": "the adsorption energy, in eV", "methods_and_checks": ["Plane-wave PAW DFT on slabs in the DFT code, with no zero-point terms. A learned potential proposed the structures, r²SCAN+rVV10 converged them, and any other method is a single point on those. This sort of step hasn't been checked against measurements. Where 17 of our saddles' energies from the gas were set against experiments, mostly for small molecules on silicon and metals, r²SCAN+rVV10 was off by 0.38 eV on average (70% of their mean size), and too low in 16. On the same structures the error was 0.30 eV (55%) in rev-vdW-DF2, 0.28 eV (51%) in RPBE. RPBE has no dispersion term, so can put a state that dispersion binds, as it does a large adsorbed molecule, far too high. The methods' agreement is therefore also counted without it."], "members": [{"member": "Al(CH₃)₃(g) + H* → Al(CH₃)₂* + CH₄(g)", "r²SCAN+rVV10": -2.31, "HSE06-D3(BJ)": -2.5, "rev-vdW-DF2": -2.05, "RPBE": -0.97, "ωB97M-V": -2.38}, {"member": "AlCl₃(g) + H* → AlCl₂* + HCl(g)", "r²SCAN+rVV10": -3.53, "HSE06-D3(BJ)": -3.85, "rev-vdW-DF2": -3.25, "RPBE": -2.18, "ωB97M-V": -3.63}, {"member": "B(C₂H₅)₃(g) + H* → B(C₂H₅)₂* + C₂H₆(g)", "r²SCAN+rVV10": -1.08, "HSE06-D3(BJ)": -1.26, "rev-vdW-DF2": -0.94, "RPBE": 0.7, "ωB97M-V": -1.22}, {"member": "Ga(CH₃)₃(g) + H* → Ga(CH₃)₂* + CH₄(g)", "r²SCAN+rVV10": -1.78, "HSE06-D3(BJ)": -1.94, "rev-vdW-DF2": -1.52, "RPBE": -0.43, "ωB97M-V": -1.83}, {"member": "GeH₄(g) + H* → GeH₃* + H₂(g)", "note": "Its own record lists a doubt. Its barrier is out of a deeper well, in which a bond has already changed.", "r²SCAN+rVV10": -0.32, "HSE06-D3(BJ)": -0.44, "rev-vdW-DF2": -0.28, "RPBE": 0.09, "ωB97M-V": -0.37}, {"member": "In(CH₃)₃(g) + H* → In(CH₃)₂* + CH₄(g)", "r²SCAN+rVV10": -1.79, "HSE06-D3(BJ)": -1.98, "rev-vdW-DF2": -1.53, "RPBE": -0.46, "ωB97M-V": -1.87}, {"member": "Mg(C₅H₅)₂(g) + H* → MgC₅H₅* + C₅H₆(g)", "note": "Its own record lists a doubt. Its barrier is out of a deeper well, in which a bond has already changed.", "r²SCAN+rVV10": -0.86, "HSE06-D3(BJ)": -1.14, "rev-vdW-DF2": -0.76, "RPBE": 0.51, "ωB97M-V": -0.97}, {"member": "SiH₂Cl₂(g) + H* → SiH₂Cl* + HCl(g)", "r²SCAN+rVV10": -1.67, "HSE06-D3(BJ)": -1.98, "rev-vdW-DF2": -1.53, "RPBE": -0.51, "ωB97M-V": -1.75}, {"member": "SiH₄(g) + H* → SiH₃* + H₂(g)", "r²SCAN+rVV10": -0.43, "HSE06-D3(BJ)": -0.61, "rev-vdW-DF2": -0.33, "RPBE": 0.23, "ωB97M-V": -0.47}, {"member": "Zn(C₂H₅)₂(g) + H* → ZnC₂H₅* + C₂H₆(g)", "r²SCAN+rVV10": -1.24, "HSE06-D3(BJ)": -1.41, "rev-vdW-DF2": -0.96, "RPBE": 0.06, "ωB97M-V": -1.31}], "agreement": {"margin": 0.03, "all methods but RPBE": {"on_each_member's_sign": {"agree": 10, "disagree": 0}, "on_each_pair's_order": {"agree": 41, "disagree": 1, "too_close_to_tell": 3}}, "all methods": {"on_each_member's_sign": {"agree": 5, "disagree": 5}, "on_each_pair's_order": {"agree": 34, "disagree": 8, "too_close_to_tell": 3}}, "HSE06-D3(BJ) against r²SCAN+rVV10": {"on_each_member's_sign": {"agree": 10, "disagree": 0}, "on_each_pair's_order": {"agree": 42, "disagree": 1, "too_close_to_tell": 2}, "mean_difference": -0.21, "mean_absolute_difference_as_percent_of_the_mean_size": 14.0, "mean_absolute_difference_in_changes_between_members_as_percent_of_their_mean_size": 7.0}, "rev-vdW-DF2 against r²SCAN+rVV10": {"on_each_member's_sign": {"agree": 10, "disagree": 0}, "on_each_pair's_order": {"agree": 41, "disagree": 0, "too_close_to_tell": 4}, "mean_difference": 0.186, "mean_absolute_difference_as_percent_of_the_mean_size": 12.4, "mean_absolute_difference_in_changes_between_members_as_percent_of_their_mean_size": 9.5}, "ωB97M-V against r²SCAN+rVV10": {"on_each_member's_sign": {"agree": 10, "disagree": 0}, "on_each_pair's_order": {"agree": 44, "disagree": 0, "too_close_to_tell": 1}, "mean_difference": -0.079, "mean_absolute_difference_as_percent_of_the_mean_size": 5.3, "mean_absolute_difference_in_changes_between_members_as_percent_of_their_mean_size": 3.3}, "RPBE against r²SCAN+rVV10": {"on_each_member's_sign": {"agree": 5, "disagree": 5}, "on_each_pair's_order": {"agree": 35, "disagree": 8, "too_close_to_tell": 2}, "mean_difference": 1.21, "mean_absolute_difference_as_percent_of_the_mean_size": 80.3, "mean_absolute_difference_in_changes_between_members_as_percent_of_their_mean_size": 37.4}}}, {"quantity": "the reaction energy, in eV", "methods_and_checks": ["Plane-wave PAW DFT on slabs in the DFT code, with no zero-point terms. A learned potential proposed the structures, r²SCAN+rVV10 converged them, and any other method is a single point on those. This sort of step hasn't been checked against measurements. Where 17 of our saddles' energies from the gas were set against experiments, mostly for small molecules on silicon and metals, r²SCAN+rVV10 was off by 0.38 eV on average (70% of their mean size), and too low in 16. On the same structures the error was 0.30 eV (55%) in rev-vdW-DF2, 0.28 eV (51%) in RPBE. RPBE has no dispersion term, so can put a state that dispersion binds, as it does a large adsorbed molecule, far too high. The methods' agreement is therefore also counted without it."], "members": [{"member": "Al(CH₃)₃(g) + H* → Al(CH₃)₂* + CH₄(g)", "r²SCAN+rVV10": -1.68, "HSE06-D3(BJ)": -1.81, "rev-vdW-DF2": -1.57, "RPBE": -0.96, "ωB97M-V": -1.68}, {"member": "AlCl₃(g) + H* → AlCl₂* + HCl(g)", "r²SCAN+rVV10": -0.49, "HSE06-D3(BJ)": -0.76, "rev-vdW-DF2": -0.47, "RPBE": 0.09, "ωB97M-V": -0.55}, {"member": "B(C₂H₅)₃(g) + H* → B(C₂H₅)₂* + C₂H₆(g)", "r²SCAN+rVV10": -0.96, "HSE06-D3(BJ)": -1.07, "rev-vdW-DF2": -0.89, "RPBE": -0.11, "ωB97M-V": -1.05}, {"member": "Ga(CH₃)₃(g) + H* → Ga(CH₃)₂* + CH₄(g)", "r²SCAN+rVV10": -1.01, "HSE06-D3(BJ)": -1.09, "rev-vdW-DF2": -0.9, "RPBE": -0.26, "ωB97M-V": -0.98}, {"member": "GaCl₃(g) + H* → GaCl₂* + HCl(g)", "r²SCAN+rVV10": -0.24, "HSE06-D3(BJ)": -0.45, "rev-vdW-DF2": -0.18, "RPBE": 0.42, "ωB97M-V": -0.26}, {"member": "GeH₄(g) + H* → GeH₃* + H₂(g)", "note": "Its own record lists a doubt. Its barrier is out of a deeper well, in which a bond has already changed.", "r²SCAN+rVV10": 0.06, "HSE06-D3(BJ)": 0.01, "rev-vdW-DF2": 0.06, "RPBE": 0.54, "ωB97M-V": 0.05}, {"member": "In(CH₃)₃(g) + H* → In(CH₃)₂* + CH₄(g)", "r²SCAN+rVV10": -1.32, "HSE06-D3(BJ)": -1.39, "rev-vdW-DF2": -1.16, "RPBE": -0.49, "ωB97M-V": -1.28}, {"member": "Mg(C₅H₅)₂(g) + H* → MgC₅H₅* + C₅H₆(g)", "note": "Its own record lists a doubt. Its barrier is out of a deeper well, in which a bond has already changed.", "r²SCAN+rVV10": 0.07, "HSE06-D3(BJ)": -0.17, "rev-vdW-DF2": -0.02, "RPBE": 0.32, "ωB97M-V": -0.03}, {"member": "SiH₂Cl₂(g) + H* → SiH₂Cl* + HCl(g)", "r²SCAN+rVV10": 0.16, "HSE06-D3(BJ)": -0.02, "rev-vdW-DF2": 0.18, "RPBE": 0.7, "ωB97M-V": 0.06}, {"member": "SiH₄(g) + H* → SiH₃* + H₂(g)", "r²SCAN+rVV10": -0.44, "HSE06-D3(BJ)": -0.5, "rev-vdW-DF2": -0.4, "RPBE": 0.07, "ωB97M-V": -0.46}, {"member": "Zn(C₂H₅)₂(g) + H* → ZnC₂H₅* + C₂H₆(g)", "r²SCAN+rVV10": -0.97, "HSE06-D3(BJ)": -1.01, "rev-vdW-DF2": -0.84, "RPBE": -0.44, "ωB97M-V": -0.91}], "agreement": {"margin": 0.03, "all methods but RPBE": {"on_each_member's_sign": {"agree": 8, "disagree": 1, "too_close_to_tell": 2}, "on_each_pair's_order": {"agree": 51, "disagree": 1, "too_close_to_tell": 3}}, "all methods": {"on_each_member's_sign": {"agree": 5, "disagree": 4, "too_close_to_tell": 2}, "on_each_pair's_order": {"agree": 48, "disagree": 4, "too_close_to_tell": 3}}, "HSE06-D3(BJ) against r²SCAN+rVV10": {"on_each_member's_sign": {"agree": 8, "disagree": 1, "too_close_to_tell": 2}, "on_each_pair's_order": {"agree": 51, "disagree": 0, "too_close_to_tell": 4}, "mean_difference": -0.131, "mean_absolute_difference_as_percent_of_the_mean_size": 19.5, "mean_absolute_difference_in_changes_between_members_as_percent_of_their_mean_size": 13.2}, "rev-vdW-DF2 against r²SCAN+rVV10": {"on_each_member's_sign": {"agree": 10, "disagree": 0, "too_close_to_tell": 1}, "on_each_pair's_order": {"agree": 52, "disagree": 0, "too_close_to_tell": 3}, "mean_difference": 0.0573, "mean_absolute_difference_as_percent_of_the_mean_size": 10.9, "mean_absolute_difference_in_changes_between_members_as_percent_of_their_mean_size": 11.3}, "ωB97M-V against r²SCAN+rVV10": {"on_each_member's_sign": {"agree": 10, "disagree": 0, "too_close_to_tell": 1}, "on_each_pair's_order": {"agree": 51, "disagree": 1, "too_close_to_tell": 3}, "mean_difference": -0.0245, "mean_absolute_difference_as_percent_of_the_mean_size": 7.2, "mean_absolute_difference_in_changes_between_members_as_percent_of_their_mean_size": 9.3}, "RPBE against r²SCAN+rVV10": {"on_each_member's_sign": {"agree": 8, "disagree": 3}, "on_each_pair's_order": {"agree": 50, "disagree": 2, "too_close_to_tell": 3}, "mean_difference": 0.609, "mean_absolute_difference_as_percent_of_the_mean_size": 90.5, "mean_absolute_difference_in_changes_between_members_as_percent_of_their_mean_size": 28.2}}}]}